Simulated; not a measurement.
{"formula": "La2Pt3CuSi4", "space_group": "P-4m2", "property": "plasma frequency and Fermi velocity", "method": {"name": "r²SCAN", "program": "The DFT code and BoltzTraP2 26.3.1", "known_error": "In our tests on 28 metals, its plasma frequencies missed the measured ones by 13% in the median and were mostly too high, most of all in the magnets Fe and FeSn, at 1.7 and 2.6 times the measured."}, "notes": ["BoltzTraP2 interpolated the bands from 288 irreducible k-points. The sums over the Fermi surface are at 300 K, without spin–orbit coupling. The plasma frequency is Drude's, unscreened. All electrons are taken to have one mean free path λ, which isn't calculated. Correlations that make electrons heavier are left out."], "structure": {"cell": {"a": 4.272, "c": 9.897}, "sites": [["La", "2g", 0, 0.5, 0.2507], ["Pt", "1a", 0, 0, 0], ["Pt", "2g", 0, 0.5, 0.6199], ["Cu", "1b", 0.5, 0.5, 0], ["Si", "1c", 0.5, 0.5, 0.5], ["Si", "1d", 0, 0, 0.5], ["Si", "2g", 0, 0.5, 0.8714]], "relaxed_in": "r²SCAN", "starting_structure": "a calculated one from the Alexandria database"}, "values": {"plasma_frequency_eV": 4.71, "rms_fermi_velocity_1e5_m_per_s": 6.23, "resistivity_times_mean_free_path_1e-16_ohm_m2": 14.1, "lowest_plasma_frequency_eV": 3.32, "highest_plasma_frequency_eV": 5.27, "resistivity_times_mean_free_path_along_best_axis_1e-16_ohm_m2": 11.5, "resistivity_times_mean_free_path_along_worst_axis_1e-16_ohm_m2": 25.5}, "ground_state": {"method": "r²SCAN", "program": "dft", "energy_above_hull_meV_per_atom": 0, "magnetic_order": "none"}, "notes_on_the_results": {"notes": ["The plasma frequency is 5.27 eV in the ab plane and 3.32 along c, with a root mean square of 4.71. On their own k-mesh, these sums have 0.39 states per eV and atom at the Fermi level.", "The resistivity times λ is 11.5 × 10⁻¹⁶ Ω m² in the ab plane and 25.5 along c, with a harmonic mean of 14.1."]}, "run_times": {"this_property": ["r²SCAN single point with band energies (10 atoms, 256 k-points, bands at 50 k-points): 26 s on 4 vCPUs (AMD EPYC).", "r²SCAN single point with band energies, 4 runs (10 atoms, 256 k-points): from 12 s (bands at 126 k-points) to 24 s (bands at 320 k-points) on 16 vCPUs (AMD EPYC), summing to 71 s.", "BoltzTraP2, band interpolation and Boltzmann transport, 3 runs (10 atoms, 6 bands): from 4 s (126 irreducible k-points) to 6 s (288 irreducible k-points) on 4 vCPUs (AMD EPYC), summing to 15 s.", "Together these used 22 vCPU-minutes."]}}